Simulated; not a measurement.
{"material": "amorphous Ca₃₈B₃₇Si₂₅ oxide", "nominal_atomic_percent": {"B": 15.2, "Ca": 15.61, "O": 58.93, "Si": 10.27}, "how_its_cells_were_made": "The learned potential PET-MAD-S 1.6 cooled 6 melts of about 99 atoms (starting temperature 3600 to 4300 K) at 100 to 120 K/ps, with its pressure corrected to DFT's, to 45% of their starting temperature, and then to 300 K in a few ps. VASP, in r²SCAN+rVV10 without spin, then relaxed each glass's atoms and volume at 0 K. Springs kept the hot anions from pairing. So fast a quench leaves more disorder than a real glass has, and the composition may really crystallise or unmix.", "cell": "Number 3 of 6. One cell's values scatter about the glass's.", "atoms_in_the_cell": {"B": 16, "Ca": 16, "O": 60, "Si": 10}, "structure": {"method": "A learned potential's quench, last relaxed in r²SCAN+rVV10 by our DFT code.", "cubic_cell_side_angstrom": 11.01, "positions_angstrom": {"B": [[8.98, 8.99, 9.6], [4.15, 3.97, 7.9], [3.97, 4.24, 5.3], [10.24, 3.79, 6.16], [9.93, 9.96, 5.66], [2.87, 5.74, 3.41], [2.24, 7.76, 9.07], [5.4, 5.95, 10.76], [0.81, 1.89, 8.84], [10.84, 7.17, 9.2], [8.25, 6.32, 2.72], [4.36, 9.09, 9.21], [6.24, 0.45, 5.05], [1.54, 4.98, 1.52], [9.75, 8.08, 3.98], [6.09, 8.15, 7.47]], "Ca": [[2.58, 1.1, 0.23], [10.5, 4.38, 10.75], [4.13, 1.46, 6.45], [8.42, 6.84, 7.02], [1.24, 2.17, 4.87], [3.79, 2.37, 2.7], [9.07, 1.18, 10.43], [10.26, 5.01, 3.8], [6.1, 2.65, 0.45], [3.8, 7.16, 6.31], [7.19, 9.05, 3.17], [6.92, 10.75, 8.38], [0.52, 10.07, 9.26], [7.18, 3.55, 6.9], [9.01, 1.28, 4.21], [1.43, 4.94, 7.76]], "O": [[5.07, 3.01, 7.9], [7.64, 2.86, 4.73], [1.18, 9.32, 2.56], [3.24, 3.09, 4.92], [2.57, 4.75, 2.48], [3.69, 4.65, 6.76], [3.09, 8.77, 9.62], [5.43, 4.07, 5.15], [6.15, 9.54, 1.38], [3.53, 5.51, 4.57], [1.72, 1.63, 2.34], [6.11, 4.79, 10.53], [7.56, 7.2, 1.86], [2.55, 6.9, 8.12], [4.08, 5.84, 0.0], [10.59, 2.76, 3.35], [0.06, 7.47, 4.09], [5.1, 10.02, 9.89], [6.04, 7.34, 6.39], [0.3, 5.28, 1.82], [1.82, 4.73, 0.17], [7.23, 8.54, 8.05], [5.42, 1.52, 4.49], [8.29, 3.42, 10.33], [9.22, 4.64, 6.24], [6.03, 7.16, 10.72], [10.82, 10.08, 0.42], [7.5, 5.22, 8.34], [10.77, 2.23, 0.61], [8.45, 5.06, 2.54], [4.81, 8.59, 7.99], [0.98, 7.82, 9.68], [3.83, 3.09, 0.36], [10.07, 2.32, 6.19], [9.77, 8.02, 8.93], [7.21, 10.95, 4.27], [8.14, 1.69, 7.97], [5.87, 3.23, 2.6], [9.06, 10.25, 9.21], [3.36, 4.31, 9.02], [6.89, 0.61, 10.76], [10.38, 0.41, 2.54], [8.42, 6.02, 10.69], [9.62, 9.0, 2.82], [1.85, 1.1, 9.19], [9.36, 8.79, 5.27], [2.38, 0.38, 5.75], [5.93, 0.12, 6.33], [10.76, 5.88, 8.93], [0.1, 10.4, 5.11], [4.6, 0.68, 1.0], [8.73, 7.02, 3.89], [8.29, 8.64, 10.74], [1.23, 9.43, 7.3], [9.24, 10.87, 6.44], [0.62, 3.2, 8.9], [2.25, 8.8, 4.96], [0.49, 4.15, 5.8], [2.47, 7.02, 3.11], [10.69, 1.08, 8.41]], "Si": [[7.65, 4.81, 9.86], [1.56, 10.03, 5.89], [6.18, 3.01, 4.14], [10.75, 9.89, 1.99], [7.58, 7.3, 0.24], [9.51, 1.25, 7.31], [3.33, 4.42, 10.65], [0.13, 1.85, 2.12], [1.47, 8.17, 3.65], [5.7, 10.66, 0.37]]}}, "density": {"method": "The volume that VASP's r²SCAN+rVV10 gave after the learned potential's quench.", "known_error": "It was 4% from the measured density (root mean square) in 45 oxide glasses and dense films.", "g_per_cm3": 2.56}, "thermal_conductivity": {"method": "Calculated by the harmonic theory of Allen and Feldman, in r²SCAN+rVV10 without spin, by our plane-wave PAW DFT code. That relaxed the cell's atoms again at its volume, to 0.003 eV/Å, and found its force constants by perturbation theory, at 500 eV and Γ. They were interpolated to 4×4×4 wavevectors, with the long-ranged forces of the Born charges. A mode's diffusivity sums its couplings to the others by the heat flux, and we gave that sum's delta function a Gaussian's standard deviation of 1.4 meV, which is four spacings of the lower half of the modes. The modes have Bose–Einstein statistics, and the structure is frozen at every temperature. Anharmonicity, the long free paths of sound waves, any electrons' heat and a film's interfaces are left out.", "known_error": "It usually reads low, and it failed its check on films. For about 55 bulk oxide glasses at room temperature, it gave a median 0.8 of the measured value, and 0.65 to 1.1 for eight in ten. About a quarter of those were measured as diffusivities, which we multiplied by our own heat capacities. For 19 oxide and nitride films the median was 0.8 too, but that range was 0.5 to 1.6, and it predicted the changes between one laboratory's films no better than assuming none. In–Zn and In–Ga–Zn oxides read 0.45 to 0.75, and no oxide of Hf or Zr could be checked. Other temperatures are nearly unchecked, and the cold values can be much lower still, as Si₃N₄'s was at 100 K.", "cautions": ["Some of these results are doubtful; see the notes after them."], "at_300_k_w_per_m_k": 0.715, "along_x_y_and_z_at_300_k_w_per_m_k": [0.673, 0.735, 0.737], "by_temperature_w_per_m_k": {"100 K": 0.408, "150 K": 0.54, "200 K": 0.621, "250 K": 0.675, "300 K": 0.715, "400 K": 0.768, "500 K": 0.803, "600 K": 0.826}, "notes_on_the_results": {"cautions": ["In this cell, some interpolated modes away from Γ are imaginary, and are left out."]}}, "dielectric_response": {"method": "Perturbation theory in r²SCAN+rVV10 by our DFT code, on a shifted 2×2×2 mesh, with the ions' part from the harmonic modes at Γ. One soft mode can dominate that part in a cell.", "known_error": "These weren't themselves checked against measurements. In 356 oxide cells both constants were a median 2% above those of a method in VASP, whose static constant erred by about 25% against measured oxides. That one was 1.6 to 1.8 times too high for five of nine films with much La or Zr, and only 0.4 to 0.6 of the four highest measured constants, those of Nb₂O₅, SrTa₂O₆, LaLuO₃ and a bismuth borate.", "electronic_dielectric_constant": 2.56, "static_dielectric_constant": 7.23, "mean_born_charges_e": {"B": 2.17, "Ca": 2.33, "O": -1.71, "Si": 3.08}}, "run_times": ["r²SCAN+rVV10 relaxation, perturbation theory with a field and Allen–Feldman sums in our DFT code (102 atoms): 348 s on 16 vCPUs (AMD EPYC)."]}